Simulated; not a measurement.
{"formula": "ScTi2InN", "space_group": "P4/mmm", "property": "magnetic ground state among collinear orders", "method": {"name": "r²SCAN", "program": "dft", "known_error": "On metals with no moment on V to Ni or in an f shell in our tests, it told rightly whether a magnet has a net moment or is an antiferromagnet in 4 of 7, gave moments to 7 of 18 that have no magnetic order, and made weak magnets' moments several times too large. Its competing phases and elements may have used any of our builds. Put on one zero, their energies agreed within 0.13 meV per atom in nine of ten, but about one magnetic run in fifty ended in another state."}, "notes": ["The moments are spins alone, and a site's is that within a sphere whose radius is about 0.4 of its atom's shortest bond.", "r²SCAN can give a metal moments that are too large, or that the real one lacks, and can choose the wrong order."], "caution": "Some of these results are doubtful; see the notes after them.", "structure": {"cell": {"a": 4.184, "c": 4.487}, "sites": [["Sc", "1a", 0, 0, 0], ["Ti", "2e", 0, 0.5, 0.5], ["In", "1c", 0.5, 0.5, 0], ["N", "1b", 0, 0, 0.5]], "relaxed_in": "r²SCAN", "starting_structure": "a calculated one from the Alexandria database"}, "values": {"magnetic_order": "antiferromagnetic", "kind_of_order_is_decided_in_this_method": true, "net_moment_μB_per_formula_unit": 0.0, "site_moments_μB": {"Sc": [0.04, -0.04, 0.0], "Ti": [0.45, -0.45], "N": [0.04, -0.04, 0.0]}, "list_of_orders": [{"order": "the ground state's order (spins opposed in half of the Ti–Ti pairs at 2.96 Å, all of the other Ti–Ti pairs at 4.19 Å, none of the bridged Ti–Ti pairs at 4.19 Å and none of the Ti–Ti pairs at 4.48 Å)", "energy_meV_per_magnetic_atom": -14.1}, {"order": "parallel spins", "energy_meV_per_magnetic_atom": 0}, {"order": "spins opposed in half of the Ti–Ti pairs at 2.96 Å, all of the other Ti–Ti pairs at 4.19 Å, all of the bridged Ti–Ti pairs at 4.19 Å and none of the Ti–Ti pairs at 4.48 Å", "energy_meV_per_magnetic_atom": 14.8}]}, "ground_state": {"method": "r²SCAN", "program": "dft", "energy_above_hull_meV_per_atom": 43}, "notes_on_the_results": {"notes": ["By their coarse meshes of k-points, the list's energies can be several meV off.", "Spins are opposed in half of the Ti–Ti pairs at 2.96 Å and in half at 4.18 Å. The pairs that N bridges at over 140° are Ti–N–Ti at 4.18 Å (180°), all parallel.", "This is the lowest state found from nine collinear starts. The list's distances and energies, per Ti, are from rougher runs with fewer k-points, on the structure relaxed from parallel spins. With the two compared states relaxed and with the full k-points, this state lies 15.9 meV per Ti below parallel spins. The list leaves out further states, from +17.9 up."]}}